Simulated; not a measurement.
{"formula": "SmScO3", "space_group": "Pnma", "property": "relaxed structure and ground state", "method": {"name": "vdW-DF3-opt2", "program": "VASP 6.6.1", "in_general": "The crystal is relaxed with density functional theory in VASP, a plane-wave PAW code, using vdW-DF3-opt2, a nonlocal van der Waals functional, with spin. DFT starts from a learned potential's guess (PET-MAD or PET-OMat) where that lies near the starting structure, and from the starting structure too where the guess goes far. A few collinear magnetic orders are tried wherever a moment survives, and the relaxation keeps the starting symmetry unless such an order lowers it. All this is at 0 K, for perfectly ordered crystals, without zero-point energy, spin–orbit coupling or a Hubbard U. VASP gives the energies, forces and stresses, and our own optimiser moves the atoms and the cell, with the stress corrected for the finite cutoff.", "caveats": ["Holding 4f in the core can leave false steps in formation energy against La and Lu, which keep it in the valence. We haven't measured them in vdW-DF3-opt2. A frozen 4f shell overstates the lanthanides' contraction. In our r²SCAN tests against measured cells, insulators' volumes were typically 2% too large with Pr or Nd and 1 to 2% too small with Dy to Tm, against 0.5% too large with Y, La or Lu.", "Our PAW files hold the 4f electrons of Sm in the core, as those of a trivalent ion, so its 4f moments and levels are left out unless a method treats that shell by name."]}, "notes": ["Sm is calculated as trivalent, with its 4f electrons held in the core, so their moment and levels are left out.", "Holding 4f in the core can leave false steps in formation energy against La and Lu, which keep it in the valence. We haven't measured them in vdW-DF3-opt2. A frozen 4f shell overstates the lanthanides' contraction. In our r²SCAN tests against measured cells, insulators' volumes were typically 2% too large with Pr or Nd and 1 to 2% too small with Dy to Tm, against 0.5% too large with Y, La or Lu."], "structure": {"cell": {"a": 5.774, "b": 7.947, "c": 5.507}, "sites": [["Sm", "4c", 0.061, 0.25, 0.4827], ["Sc", "4a", 0, 0, 0], ["O", "4c", 0.4548, 0.25, 0.6163], ["O", "8d", 0.197, 0.5608, 0.6948]], "relaxed_in": "vdW-DF3-opt2", "starting_structure": "a measured one from the Crystallography Open Database", "before_relaxation": {"space_group": "Pnma", "cell": {"a": 5.762, "b": 7.967, "c": 5.534}, "sites": [["Sm", "4c", 0.0569, 0.25, 0.4854], ["Sc", "4a", 0, 0, 0], ["O", "4c", 0.4512, 0.25, 0.6118], ["O", "8d", 0.1944, 0.5606, 0.6986]]}}, "values": {"volume_Å3_per_atom": 12.63, "density_g_per_cm3": 6.4, "formation_energy_eV_per_atom": -3.751, "band_gap_eV": 4.41, "least_direct_gap_eV": 4.41, "magnetic_order_without_4f_moments": "none"}, "measured": ["Measured at an unlisted temperature: a = 5.762 Å, b = 7.967 Å and c = 5.534 Å (Liferovich and Mitchell, Journal of Solid State Chemistry 177, 2188, 2004; COD 1532830). The relaxed volume is 0.5% smaller. In the measured cell, the relaxed fractional coordinates put every atom within 0.04 Å of its measured place."], "notes_on_the_results": {"notes": ["Relaxed SmScO₃: space group Pnma, 20 atoms in the primitive cell, 12.63 Å³ per atom, 6.40 g/cm³", "Neighbours: Sm has 8 O at 2.29 to 2.84 Å [1 more O at 3.35 Å]. Sc has 6 O (2 at 2.09, 2 at 2.10 and 2 at 2.11 Å) [ScO₆ octahedron]. O1 has 2 Sc at 2.10 Å and 2 Sm at 2.29 and 2.39 Å. O2 has 2 Sc at 2.09 and 2.11 Å (144° apart) and 3 Sm (1 at 2.33, 1 at 2.59 and 1 at 2.84 Å). The shortest Sm–Sc distance is 3.22 Å, Sm–Sm 3.86 Å and Sc–Sc 3.97 Å.", "Formation energy: −3.751 eV per atom, from rhombohedral Sm (space group R-3m), hcp Sc (space group P6_3/mmc) and O₂ molecules.", "Magnetism: no moments survive from a start with parallel spins. Sm's 4f moment is left out, since its 4f electrons are held in the core.", "Band gap (vdW-DF3-opt2): 4.41 eV, direct, at Γ."]}, "run_times": {"this_calculation": ["VASP, vdW-DF3-opt2 single point, 2 runs (20 atoms): 67 s (24 k-points, spin-polarised, light settings) and 1.9 min (90 k-points) on 32 vCPUs.", "The learned potential PET-OMat, finite-difference Hessian to precondition DFT's relaxation (20 atoms): 12 s on 4 vCPUs (Intel Xeon).", "VASP, vdW-DF3-opt2 relaxation (20 atoms, 24 k-points, 3 steps): 2.7 min on 32 vCPUs (AMD EPYC).", "VASP, vdW-DF3-opt2 single point with band energies (20 atoms, 36 k-points, bands at 75 k-points): 3.4 min on 32 vCPUs (AMD EPYC).", "Together these used 4.9 vCPU-hours."]}}